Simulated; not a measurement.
{"formula": "Sc3Mg3In2", "space_group": "Pm", "property": "relaxed structure and formation energy", "method": {"name": "r²SCAN", "program": "dft", "known_error": "On alloys and other crystals with few anions or none in our tests, it missed measured formation enthalpies by 0.05 eV per atom and volumes by 1.5% on average. Its competing phases and elements may have used any of our builds. Put on one zero, their energies agreed within 0.13 meV per atom in nine of ten, but about one magnetic run in fifty ended in another state."}, "notes": ["The hull is built from a list of measured and predicted phases of these elements, in the same method. Most of those were relaxed by a learned potential and then loosely by DFT, which in a few left the potential's cell as it was.", "In our tests the cohesive energies of 22 transition metals missed by 0.4 eV per atom on average, and a compound carries its elements' errors in proportion.", "The states at the Fermi level are averaged over about 0.1 eV.", "A label such as Sc1 counts that element's sites, in the structure's order.", "The formation energy is relative to hcp Sc (ferromagnetic in r²SCAN, unlike the real metal; the moments lower that metal by about 40 meV per Sc atom), hcp Mg and tetragonal In.", "Our list of phases has no other structure of this formula, so none was compared."], "structure": {"cell": {"a": 6.19, "b": 5.055, "c": 6.249, "beta": 114.44}, "sites": [["Sc", "1a", 0, 0, 0], ["Sc", "1a", 0.4616, 0, 0.5096], ["Sc", "1b", 0.6629, 0.5, 0.2944], ["Mg", "1a", 0.9589, 0, 0.4939], ["Mg", "1b", 0.1872, 0.5, 0.7885], ["Mg", "1b", 0.6969, 0.5, 0.7989], ["In", "1a", 0.5001, 0, 1.003], ["In", "1b", 0.1649, 0.5, 0.2972]], "relaxed_in": "r²SCAN", "before_relaxation": {"source": "a calculated one from the Open Quantum Materials Database", "space_group": "Pm", "cell": {"a": 6.231, "b": 5.098, "c": 6.294, "beta": 116.89}, "sites": [["Sc", "1a", 0, 0, 0], ["Sc", "1a", 0.4753, 0, 0.5065], ["Sc", "1b", 0.6608, 0.5, 0.3032], ["Mg", "1a", 0.9732, 0, 0.496], ["Mg", "1b", 0.1713, 0.5, 0.7978], ["Mg", "1b", 0.6843, 0.5, 0.8076], ["In", "1a", 0.4991, 0, 0.9996], ["In", "1b", 0.167, 0.5, 0.3099]]}}, "values": {"formation_energy_eV_per_atom": -0.309, "energy_above_hull_meV_per_atom": 25, "cohesive_energy_eV_per_atom": 3.06, "band_gap_eV": 0.0, "states_at_fermi_level_per_eV_per_atom": 0.61, "unenhanced_sommerfeld_coefficient_mJ_per_K2_per_mol_of_atoms": 1.44, "density_g_per_cm3": 4.08, "volume_Å3_per_atom": 22.25, "magnetic_order": "none", "dimensions_of_bonding": 3, "is_polar": true, "nearest_neighbours_Å": {"Sc–In": 2.99, "Mg–In": 3.02, "Mg–Mg": 3.06, "Sc–Mg": 3.07}, "neighbours": {"Sc1 and Sc3": "4 In at 3.03 to 3.10 Å, 6 Mg at 3.07 to 3.43 Å and 2 Sc at 3.28 to 3.47 Å [anticuboctahedron]", "Sc2": "4 In (1 at 2.99, 2 at 3.08 and 1 at 3.27 Å), 4 Mg (1 at 3.07, 2 at 3.10 and 1 at 3.12 Å) and 4 Sc (1 at 3.28, 2 at 3.34 and 1 at 3.47 Å)", "Mg1": "6 Sc (4 at 3.07, 1 at 3.12 and 1 at 3.20 Å), 2 Mg at 3.10 Å and 4 In (1 at 3.20, 2 at 3.29 and 1 at 3.54 Å)", "Mg2": "4 In (1 at 3.02, 2 at 3.13 and 1 at 3.24 Å), 4 Mg (1 at 3.06, 2 at 3.10 and 1 at 3.13 Å) and 4 Sc (2 at 3.28, 1 at 3.31 and 1 at 3.43 Å)", "Mg3": "2 Mg at 3.06 and 3.13 Å, 6 Sc at 3.07 to 3.19 Å and 4 In (1 at 3.26, 2 at 3.28 and 1 at 3.48 Å)", "In1 and In2": "6 Sc at 2.99 to 3.27 Å and 6 Mg at 3.02 to 3.54 Å [anticuboctahedron]"}, "lowest_mixture_of_other_formulas": [{"formula": "Sc5MgIn3", "space_group": "P6_3/mcm", "share_of_atoms": 0.562, "formation_energy_eV_per_atom": -0.46, "structure_is_from": "OQMD"}, {"formula": "ScMg2In", "space_group": "P4/mmm", "share_of_atoms": 0.25, "formation_energy_eV_per_atom": -0.302, "structure_is_from": "Alexandria"}, {"formula": "Mg", "share_of_atoms": 0.188}], "energy_above_that_mixture_meV_per_atom": 25}, "notes_on_the_results": {"notes": ["DFT reaches this structure both by itself and after a learned potential has taken the relaxation's first steps. No distortion of lower symmetry was looked for, except any that an order of spins or orbitals brings, so the crystal may be unstable against one.", "The relaxed crystal is itself among the listed phases, one from OQMD.", "No lower state came from starting with parallel or opposed spins. The first, coarse run had moments, which died in the relaxation."]}, "run_times": {"relaxation_and_ground_state": ["The learned potential PET-MAD, first guess at the structure, which DFT may not use (8 atoms): 12 s on 4 vCPUs (AMD EPYC).", "r²SCAN single point, 10 runs (8 atoms): from 17 s (200 k-points, light settings) to 54 s (192 k-points, spin-polarised, light settings) on 4 vCPUs (AMD EPYC), summing to 5.5 min.", "r²SCAN single point, 5 runs: from 15 s (8 atoms, 512 k-points) to 48 s (16 atoms, 96 k-points, spin-polarised, light settings) on 16 vCPUs (AMD EPYC), summing to 3.0 min.", "r²SCAN relaxation, 2 runs (8 atoms, 216 k-points, spin-polarised, 8 steps): 45 to 49 s each on 16 vCPUs (AMD EPYC).", "r²SCAN relaxation (8 atoms, 90 k-points, 6 steps): 27 s on 4 vCPUs (AMD EPYC).", "r²SCAN single point with band energies (8 atoms, 240 k-points, bands at 372 k-points): 20 s on 16 vCPUs (AMD EPYC).", "Together these used 1.7 vCPU-hours."]}}